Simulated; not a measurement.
{"title": "The resistivity that dilute C adds to Al6Re", "method": "Plane-wave PAW DFT in our DFT code, at 570 eV with a Fermi–Dirac smearing of 0.1 eV. In a small cell of 56 sites, r²SCAN relaxed each defect from one or more shaken starts with no symmetry, and the lowest end was searched for lower electronic and magnetic states in each functional but LAK, which is run without spin, and only where r²SCAN finds no moment. A moment that gains under 0.01 eV is dropped. That form, and up to two within 0.2 eV of it, were then relaxed with their symmetry held in a large cell of 224 sites at the crystal's own lattice, which chose between them. The resistivity is that of a lone defect in the infinite metal, to all orders in the large cell's self-consistent potential (on 3×3×3 k-points), and is averaged over its equivalent sites and orientations. One at.% is one defect for each 100 of the crystal's atoms. PBEsol, RPBE and LAK take the same structure, scaled to their own volume of the crystal. It's the cold, dilute limit, with no phonons, clusters or Kondo effect, and with no spin–orbit coupling unless that is named.", "our tests": "In our r²SCAN tests on about ten symmetric defects in six good metals, a denser mesh or a smearing of 0.04 eV changed the resistivity by at most 2%, and a cell of half the size by at most 4% (or 5% for one very weak scatterer). On 28 impurities' places, about twice as many fresh starts of the same kinds found nothing lower by more than about 0.01 eV, but other kinds of start often did. The functionals' spread is no bound on the error. Every guest between the sites also had a separate search, which began with it in a host atom's place. That found a lower form for about one in twelve, all in compounds, and their records give that form or tell of it. About half of all the guests between the sites also had a wider search in VASP, which led to a form lower than ours for about 4% of them, so some of the rest probably have one too. Where H, B, C, N, O, F, P, S, Cl or Ar stands for a host atom, it was also searched from farther off that site. That found a lower form or pair at about one site in five, as their records say. Other guests had that search only in a few roomy hosts. About 600 of the searched sites also had a wider search in VASP, which led to a still lower form or pair at about 4% of them, so some of the rest probably have one too.", "lab check": "This method passed its lab check on elemental metals. The main method differed from the measured residual resistivities of 67 solutes and vacancies, in 12 elemental metals, by 30% on average, where our limit for passing is 35%. The 6 vacancies were off by a factor of 1.6 on average (5 too high), and the 12 solutes in cobalt by a factor of 1.6 on average (11 too low). The worst was a magnetic solute, too low by a factor of 4.9 in r²SCAN, but within a quarter in three other functionals. The main method differed from 6 less certain values, among them Ru's only two, by a factor of 2.3 on average. We found no measurement for Rh, Ir or a compound.", "host": {"formula": "Al6Re", "structure": "space group Cmcm", "space group": "Cmcm (63)", "a, b and c in r²SCAN, Å": [7.588, 6.575, 8.999]}, "defects": [{"defect": "C between the sites", "the added resistivity in the dilute limit, in µΩ·cm per at.%, as a mean over directions": {"r²SCAN": 97.0, "PBEsol": 101.0, "RPBE": 104.0, "LAK": 95.1}, "the methods' range, as % of their mean": 9, "that resistivity along each axis, in r²SCAN": {"a": 152.0, "b": 75.8, "c": 63.1}, "that resistivity from the small cell, in r²SCAN": {"relaxed": 90.9, "relaxed, with spin–orbit coupling": 93.4}, "the relaxed defect, in r²SCAN": {"nearest atoms' distances from it, Å (and those of their sites in the perfect crystal)": ["1 Al at 1.99 (2.20)", "2 Al at 2.07 (1.93)", "1 Re at 2.09 (2.04)", "2 Al at 2.20 (2.15)"], "largest move of a host atom, Å": 0.81, "swelling of the crystal at a fixed number of sites, Å³, from the stress": 4.6}, "search": {"starts": 7, "of which ended in this form": 2, "next lowest ends, in r²SCAN": [{"eV higher, in the large cell": 0.08, "nearest atoms": {"Al": 5}, "shortest distance, Å": 1.91}, {"eV higher, in the small cell": 0.26, "nearest atoms": {"Al": 4, "Re": 1}, "shortest distance, Å": 1.95}, {"eV higher, in the small cell": 0.26, "nearest atoms": {"Al": 5}, "shortest distance, Å": 1.96}]}, "doubts": ["Some of these results are doubtful; see the notes after them."], "notes_on_the_results": {"doubts": ["Defects add very much in this crystal, as they do in semimetals. The value is only the slope at vanishing concentration, with the pure, cold crystal's Fermi level. A whole at.% would shift and blur the bands, and may add far less, as it may at room temperature.", "A host atom has moved 0.81 Å from its site, so the name says only how the defect began, and the method is less reliable for it."]}}, {"defect": "C begun on the Al site 8e, with a host atom displaced", "the added resistivity in the dilute limit, in µΩ·cm per at.%, as a mean over directions": {"r²SCAN": 98.6, "PBEsol": 99.0, "RPBE": 101.0, "LAK": 98.4}, "the methods' range, as % of their mean": 3, "that resistivity along each axis, in r²SCAN": {"a": 155.0, "b": 79.5, "c": 60.9}, "that resistivity from the small cell, in r²SCAN": {"relaxed": 100.0, "with the host's atoms left on their sites": 108.0, "relaxed, with spin–orbit coupling": 102.0}, "the relaxed defect, in r²SCAN": {"nearest atoms' distances from it, Å (and those of their sites in the perfect crystal)": ["1 Al at 1.90 (3.07)", "1 Al at 1.95 (1.98)", "1 Al at 2.01 (1.88)", "1 Al at 2.03 (2.04)", "1 Re at 2.19 (2.23)"], "largest move of a host atom, Å": 2.62, "distance from the site's middle, Å": 1.49, "swelling of the crystal at a fixed number of sites, Å³, from the stress": 3.1}, "search": {"starts": 6, "of which ended in this form": 2, "next lowest ends, in r²SCAN": [{"eV higher, in the large cell": 0.02, "nearest atoms": {"Al": 4, "Re": 1}, "shortest distance, Å": 1.99}, {"eV higher, in the small cell": 0.47, "nearest atoms": {"Re": 1, "Al": 3}, "shortest distance, Å": 1.92}, {"eV higher, in the small cell": 1.29, "nearest atoms": {"Re": 2, "Al": 3}, "shortest distance, Å": 1.94}]}, "doubts": ["Some of these results are doubtful; see the notes after them."], "notes_on_the_results": {"doubts": ["Defects add very much in this crystal, as they do in semimetals. The value is only the slope at vanishing concentration, with the pure, cold crystal's Fermi level. A whole at.% would shift and blur the bands, and may add far less, as it may at room temperature.", "A host atom has moved 2.62 Å from its site, so the name says only how the defect began, and the method is less reliable for it.", "Another form lies within 0.04 eV, and may be the real one."]}}, {"defect": "C bound to a vacancy on the Al site 8f", "the added resistivity in the dilute limit, in µΩ·cm per at.%, as a mean over directions": {"r²SCAN": 113.0, "PBEsol": 117.0, "RPBE": 122.0, "LAK": 114.0}, "the methods' range, as % of their mean": 8, "that resistivity along each axis, in r²SCAN": {"a": 186.0, "b": 77.5, "c": 75.9}, "that resistivity from the small cell, in r²SCAN": {"relaxed": 109.0, "with the host's atoms left on their sites": 118.0, "relaxed, with spin–orbit coupling": 109.0}, "the relaxed defect, in r²SCAN": {"nearest atoms' distances from it, Å (and those of their sites in the perfect crystal)": ["1 Re at 1.94 (2.11)", "1 Al at 2.04 (1.81)", "1 Al at 2.04 (2.42)", "1 Al at 2.07 (1.72)"], "largest move of a host atom, Å": 0.39, "distance from the site's middle, Å": 1.53, "swelling of the crystal at a fixed number of sites, Å³, from the stress": 0.1}, "search": {"starts": 6, "of which ended in this form": 2, "next lowest ends, in r²SCAN": [{"eV higher, in the large cell": 0.09, "nearest atoms": {"Al": 4, "Re": 1}, "shortest distance, Å": 1.94}, {"eV higher, in the small cell": 0.47, "nearest atoms": {"Al": 5, "Re": 1}, "shortest distance, Å": 2.03}, {"eV higher, in the small cell": 2.3, "nearest atoms": {"Re": 1, "Al": 3}, "shortest distance, Å": 1.87}]}, "doubts": ["Some of these results are doubtful; see the notes after them."], "notes_on_the_results": {"doubts": ["Defects add very much in this crystal, as they do in semimetals. The value is only the slope at vanishing concentration, with the pure, cold crystal's Fermi level. A whole at.% would shift and blur the bands, and may add far less, as it may at room temperature."]}}, {"defect": "C bound to a vacancy on the Al site 8g", "the added resistivity in the dilute limit, in µΩ·cm per at.%, as a mean over directions": {"r²SCAN": 84.4, "PBEsol": 83.9, "RPBE": 84.5, "LAK": 83.7}, "the methods' range, as % of their mean": 1, "that resistivity along each axis, in r²SCAN": {"a": 129.0, "b": 62.7, "c": 61.7}, "that resistivity from the small cell, in r²SCAN": {"relaxed": 86.0, "with the host's atoms left on their sites": 101.0, "relaxed, with spin–orbit coupling": 88.4}, "the relaxed defect, in r²SCAN": {"nearest atoms' distances from it, Å (and those of their sites in the perfect crystal)": ["1 Re at 1.97 (1.93)", "1 Al at 2.01 (2.27)", "1 Al at 2.05 (1.93)", "1 Al at 2.14 (2.11)", "1 Al at 2.18 (2.02)"], "largest move of a host atom, Å": 0.27, "distance from the site's middle, Å": 2.03, "swelling of the crystal at a fixed number of sites, Å³, from the stress": 3.9}, "search": {"starts": 6, "of which ended in this form": 2, "next lowest ends, in r²SCAN": [{"eV higher, in the small cell": 0.25, "nearest atoms": {"Re": 1, "Al": 3}, "shortest distance, Å": 1.91}, {"eV higher, in the small cell": 0.42, "nearest atoms": {"Re": 1, "Al": 3}, "shortest distance, Å": 1.98}, {"eV higher, in the small cell": 0.94, "nearest atoms": {"Re": 2}, "shortest distance, Å": 1.97}]}, "doubts": ["Some of these results are doubtful; see the notes after them."], "notes_on_the_results": {"doubts": ["Defects add very much in this crystal, as they do in semimetals. The value is only the slope at vanishing concentration, with the pure, cold crystal's Fermi level. A whole at.% would shift and blur the bands, and may add far less, as it may at room temperature."]}}, {"defect": "C bound to a vacancy on the Re site", "the added resistivity in the dilute limit, in µΩ·cm per at.%, as a mean over directions": {"r²SCAN": 180.0, "PBEsol": 182.0, "RPBE": 189.0, "LAK": 183.0}, "the methods' range, as % of their mean": 5, "that resistivity along each axis, in r²SCAN": {"a": 286.0, "b": 124.0, "c": 130.0}, "that resistivity from the small cell, in r²SCAN": {"relaxed": 178.0, "with the host's atoms left on their sites": 140.0, "relaxed, with spin–orbit coupling": 183.0}, "the relaxed defect, in r²SCAN": {"nearest atoms' distances from it, Å (and those of their sites in the perfect crystal)": ["2 Al at 2.00 (1.94)", "1 Al at 2.04 (2.32)", "2 Al at 2.07 (2.09)"], "largest move of a host atom, Å": 0.82, "distance from the site's middle, Å": 1.89, "swelling of the crystal at a fixed number of sites, Å³, from the stress": -1.4}, "search": {"starts": 11, "of which ended in this form": 1, "next lowest ends, in r²SCAN": [{"eV higher, in the small cell": 0.29, "nearest atoms": {"Al": 6}, "shortest distance, Å": 2.0}, {"eV higher, in the small cell": 0.75, "nearest atoms": {"Al": 5}, "shortest distance, Å": 1.94}, {"eV higher, in the small cell": 1.31, "nearest atoms": {"Al": 5}, "shortest distance, Å": 1.93}]}, "doubts": ["Some of these results are doubtful; see the notes after them."], "notes_on_the_results": {"doubts": ["Defects add very much in this crystal, as they do in semimetals. The value is only the slope at vanishing concentration, with the pure, cold crystal's Fermi level. A whole at.% would shift and blur the bands, and may add far less, as it may at room temperature.", "A host atom has moved 0.82 Å from its site, so the name says only how the defect began, and the method is less reliable for it.", "Even the large cell's outer half moves by 0.05 Å (rms), where under 0.01 is usual, so the defect's resistivity and energy may depend on the cell."]}}], "where it sits": {"about": "Each place's energy over the lowest one's, in eV, with any host atom that it replaces returned to the crystal. Vibrations are left out, and this doesn't say how much dissolves. The energies depend on the host's chemical potentials, and are given at the two outer bounds, where one of its own point defects costs nothing. A compound that forms a second phase first can stop an eV or more short of either. A functional is left out if those defects lack it, or if in it they would form by themselves. A place that is lowest at both bounds is lowest at any composition, and otherwise these don't settle it.", "at the bound that is rich in Al": {"between the sites": {"r²SCAN": 0.96, "PBEsol": 0.78, "RPBE": 0.93}, "begun on the Al site 8e, with a host atom displaced": {"r²SCAN": 2.4, "PBEsol": 2.31, "RPBE": 2.24}, "bound to a vacancy on the Al site 8f": {"r²SCAN": 2.17, "PBEsol": 1.99, "RPBE": 1.93}, "bound to a vacancy on the Al site 8g": {"r²SCAN": 2.87, "PBEsol": 2.71, "RPBE": 2.59}, "bound to a vacancy on the Re site": {"r²SCAN": 0.0, "PBEsol": 0.0, "RPBE": 0.0}}, "at the bound that is rich in Re": {"between the sites": {"r²SCAN": 0.0, "PBEsol": 0.0, "RPBE": 0.0}, "begun on the Al site 8e, with a host atom displaced": {"r²SCAN": 0.99, "PBEsol": 1.09, "RPBE": 0.89}, "bound to a vacancy on the Al site 8f": {"r²SCAN": 0.76, "PBEsol": 0.77, "RPBE": 0.58}, "bound to a vacancy on the Al site 8g": {"r²SCAN": 1.46, "PBEsol": 1.5, "RPBE": 1.24}, "bound to a vacancy on the Re site": {"r²SCAN": 1.72, "PBEsol": 1.81, "RPBE": 1.61}}, "halfway between those": {"between the sites": {"r²SCAN": 0.0, "PBEsol": 0.0, "RPBE": 0.0}, "begun on the Al site 8e, with a host atom displaced": {"r²SCAN": 1.21, "PBEsol": 1.31, "RPBE": 1.1}, "bound to a vacancy on the Al site 8f": {"r²SCAN": 0.98, "PBEsol": 0.99, "RPBE": 0.79}, "bound to a vacancy on the Al site 8g": {"r²SCAN": 1.69, "PBEsol": 1.71, "RPBE": 1.45}, "bound to a vacancy on the Re site": {"r²SCAN": 0.38, "PBEsol": 0.51, "RPBE": 0.34}}}, "series": ["The resistivity of C between the sites in conductors for wiring (those whose own defects typically add over 60 µΩ·cm per at.%)", "The resistivity of foreign atoms between the sites of Al6Re", "The resistivity of C in place of an atom in conductors for wiring (those whose own defects typically add over 60 µΩ·cm per at.%)", "The resistivity of foreign atoms on the Al site 8e of Al6Re", "The resistivity of foreign atoms on the Al site 8f of Al6Re", "The resistivity of foreign atoms on the Al site 8g of Al6Re", "The resistivity of foreign atoms on the Re site of Al6Re"], "structures, in r²SCAN": {"crystal": {"primitive vectors, Å": [[3.7939, -3.2875, 0.0], [3.7939, 3.2875, 0.0], [0.0, 0.0, 8.9985]], "atoms, Å": ["Al 2.4623 0 0", "Al 5.1256 0 4.4993", "Al 5.1256 0 0", "Al 2.4623 0 4.4993", "Al 3.7939 -2.4164 5.4038", "Al 3.7939 2.4164 0.9045", "Al 3.7939 -2.4164 8.094", "Al 3.7939 2.4164 3.5947", "Al 5.1655 -1.9208 2.2496", "Al 2.4224 1.9208 6.7489", "Al 2.4224 -1.9208 2.2496", "Al 5.1655 1.9208 6.7489", "Re 3.7939 0.2799 2.2496", "Re 3.7939 -0.2799 6.7489"], "supercell, in primitive vectors": [[-2, 2, -1], [-2, 2, 1], [2, 2, 1]]}, "C between the sites": {"place in the crystal, Å": [3.794, 1.352, 5.519], "nearest atoms, from there": ["C 0 0 0", "Al 0 0.931 -1.756", "Al -1.366 0.654 1.41", "Al 1.366 0.654 1.41", "Re 0 -1.673 1.26", "Al 1.322 -1.392 -1.067", "Al -1.322 -1.392 -1.067", "Al 2.476 1.982 -1.034", "Al -2.476 1.982 -1.034", "Al 0 3.303 -0.759", "Re 0 -1.092 -3.324", "Al 0 2.829 2.498", "Al 0 -3.785 -0.115", "Al 3.776 -0.492 -0.105", "Al -3.776 -0.492 -0.105", "Al 2.415 -2.739 1.23", "Al -2.415 -2.739 1.23", "Al -1.328 -1.415 3.495", "Al 1.328 -1.415 3.495", "Al 2.406 0.029 -3.288", "Al -2.406 0.029 -3.288", "Re 3.758 1.656 1.218", "Re -3.758 1.656 1.218", "Al 0 1.009 4.237", "Al 3.767 -0.482 2.573", "Al -3.767 -0.482 2.573", "Al 0 -3.833 2.572"]}, "C begun on the Al site 8e, with a host atom displaced": {"place in the crystal, Å": [2.462, 0.0, 0.0], "nearest atoms, from there": ["Al 0.055 -0.499 0.3", "C -0.641 0.207 -1.325", "Re 1.287 -0.286 -2.233", "Al 2.656 0.029 0.016", "Re 1.334 0.275 2.295", "Al -2.454 0.817 -0.957", "Al 1.304 2.405 0.933", "Al -1.057 1.418 2.35", "Al -0.144 1.944 -2.244", "Al -1.165 -1.387 -2.438", "Al 1.415 -2.518 -0.98", "Al -0.04 -2.002 2.452", "Al -1.105 -3.163 0.028", "Al -1.161 3.432 -0.023", "Al 2.681 1.905 -2.244", "Al 2.706 -1.93 2.274", "Al -2.446 -0.757 3.326", "Al 1.33 4.128 -0.905", "Al 1.331 -4.163 0.946", "Re -2.449 -3.028 2.267", "Al -0.007 0.083 -4.529", "Al -0.007 0.012 4.536", "Al 1.324 -2.37 -3.644", "Al 1.343 2.427 3.62", "Re -2.509 3.065 -2.271", "Al 3.755 -1.369 -2.24"]}, "C bound to a vacancy on the Al site 8f": {"place in the crystal, Å": [3.794, -2.416, 5.404], "nearest atoms, from there": ["C -1.216 0.929 0.119", "Al 0.004 -1.703 -1.582", "Re -0.119 2.059 1.25", "Al -2.331 -0.544 -0.742", "Al 0.011 -0.145 2.509", "Al 2.432 -0.874 -0.904", "Al 1.308 2.359 -0.941", "Al 2.359 1.019 1.275", "Al 1.356 -2.233 1.312", "Al -1.382 -2.263 1.292", "Al -1.397 2.58 -1.06", "Al -2.584 1.022 1.664", "Al 1.363 0.48 -3.132", "Al -1.358 0.529 -3.232", "Re 3.792 -1.153 1.335", "Re 0.016 2.714 -3.195", "Re -3.833 -1.182 1.379", "Al 2.448 -0.846 3.579", "Al 1.334 -4.148 -0.907", "Al -2.441 -0.953 3.609", "Al 1.322 2.326 3.573", "Al 3.797 1.533 -1.813", "Al -1.313 -4.208 -0.905", "Al -1.304 2.405 3.604", "Al -3.86 1.666 -1.907", "Re 0.008 -4.461 1.339", "Al 0.018 -1.691 -4.382"]}, "C bound to a vacancy on the Al site 8g": {"place in the crystal, Å": [5.165, -1.921, 2.25], "nearest atoms, from there": ["C -1.444 0.713 -1.231", "Re -1.415 2.239 0.014", "Al -2.641 -0.178 0.181", "Re 2.521 -1.127 -0.002", "Al 1.095 -1.309 2.18", "Al 1.104 -1.345 -2.178", "Al 2.314 1.034 1.294", "Al 2.362 1.014 -1.333", "Al -1.334 -2.272 1.359", "Al -0.061 1.977 2.249", "Al -0.046 1.947 -2.276", "Al -1.359 -2.307 -1.385", "Al -1.407 -0.32 -2.954", "Al -1.399 -0.459 3.077", "Al 1.057 -3.255 0.005", "Al 1.018 3.302 0.017", "Al -2.693 1.952 2.265", "Al -2.734 2.072 -2.345", "Al 3.765 -1.362 2.258", "Al 3.769 -1.385 -2.255", "Re -1.356 -4.407 0.004", "Al 1.046 0.546 4.484", "Al 1.028 0.537 -4.495", "Al -3.852 -1.441 -2.234", "Al -3.857 -1.471 2.26", "Al -1.37 4.361 -1.338", "Al -1.382 4.417 1.344"]}, "C bound to a vacancy on the Re site": {"place in the crystal, Å": [3.794, 0.28, 2.25], "nearest atoms, from there": ["C 0 -1.479 1.174", "Al 0 2.042 -1.3", "Al 0 2.067 1.346", "Al 1.371 -2.075 -0.161", "Al -1.371 -2.075 -0.161", "Al 1.296 -0.238 2.213", "Al -1.296 -0.238 2.213", "Al -1.383 -0.132 -2.261", "Al 1.383 -0.132 -2.261", "Al 2.419 1.139 0.011", "Al -2.419 1.139 0.011", "Al 0 -2.504 -2.851", "Al 0 -2.545 2.913", "Al 3.719 -1.103 -1.314", "Al -3.719 -1.103 -1.314", "Al 3.757 -1.104 1.325", "Al -3.757 -1.104 1.325", "Al 2.447 2.941 -2.235", "Al -2.447 2.941 -2.235", "Al 2.445 3.02 2.236", "Al -2.445 3.02 2.236", "Re 0 -0.543 -4.466", "Re 0 -0.544 4.536", "Al 1.402 4.385 -0.024", "Al -1.402 4.385 -0.024", "Al 0 -4.444 -1.28"]}}, "run_times": ["r²SCAN relaxation of the perfect crystal in our DFT code (14 atoms): 39 s on 8 vCPUs (Intel Xeon).", "r²SCAN relaxations from several starts, without symmetry, in our DFT code, 5 runs (56 to 57 atoms): 1,231 to 2,266 s each on 16 vCPUs (AMD EPYC 9755, Intel Xeon, Intel Xeon 6975P-C, Intel Xeon Platinum 8488C).", "r²SCAN relaxation in our DFT code, 8 runs (224 to 225 atoms): 611 to 1,304 s each on 16 vCPUs (AMD EPYC, Intel Xeon, Intel Xeon 6975P-C).", "r²SCAN search for lower electronic states in our DFT code, 5 runs (56 to 57 atoms): 332 to 481 s each on 16 vCPUs (Intel Xeon, Intel Xeon 6975P-C).", "PBEsol stresses of the perfect crystal, for its volume, in our DFT code (14 atoms): 70 s on 8 vCPUs (AMD EPYC).", "PBEsol search for lower electronic states in our DFT code, 5 runs (56 to 57 atoms): 79 to 535 s each on 16 vCPUs (AMD EPYC, AMD EPYC 9755, Intel Xeon, Intel Xeon 6975P-C).", "RPBE stresses of the perfect crystal, for its volume, in our DFT code (14 atoms): 71 s on 8 vCPUs (AMD EPYC).", "RPBE search for lower electronic states in our DFT code, 5 runs (56 to 57 atoms): 146 to 247 s each on 16 vCPUs (Intel Xeon, Intel Xeon 6975P-C, Intel Xeon Platinum 8375C).", "r²SCAN residual resistivity in our DFT code, 14 runs (56 to 225 atoms): 109 to 1,900 s each on 16 vCPUs (AMD EPYC, AMD EPYC 9755, AMD EPYC 9R45, Intel Xeon, Intel Xeon 6975P-C, Intel Xeon Platinum 8488C).", "PBEsol residual resistivity in our DFT code, 5 runs (224 to 225 atoms): 535 to 1,424 s each on 16 vCPUs (Intel Xeon, Intel Xeon 6975P-C).", "RPBE residual resistivity in our DFT code, 5 runs (224 to 225 atoms): 479 to 2,540 s each on 16 vCPUs (AMD EPYC 9755, Intel Xeon, Intel Xeon 6975P-C).", "LAK stresses of the perfect crystal, for its volume, in our DFT code (14 atoms): 175 s on 8 vCPUs (Intel Xeon).", "LAK residual resistivity in our DFT code, 2 runs (224 to 225 atoms): 350 to 891 s each on 16 vCPUs (AMD EPYC, Intel Xeon 6975P-C).", "r²SCAN+SOC residual resistivity in our DFT code, 5 runs (56 to 57 atoms): 702 to 1,439 s each on 16 vCPUs (AMD EPYC, AMD EPYC 9755, Intel Xeon, Intel Xeon 6975P-C).", "r²SCAN single point on the perfect supercell in our DFT code, 2 runs (56 to 224 atoms): 18 to 35 s each on 16 vCPUs (AMD EPYC).", "PBEsol single point on the perfect supercell in our DFT code (224 atoms): 33 s on 16 vCPUs (AMD EPYC).", "RPBE single point on the perfect supercell in our DFT code (224 atoms): 41 s on 16 vCPUs (AMD EPYC).", "r²SCAN stresses of the perfect crystal, for its volume, in our DFT code (14 atoms): 123 s on 8 vCPUs (Intel Xeon).", "LAK residual resistivity in our DFT code, in which at least one calculation stopped for want of memory, 3 runs: 295 to 600 s each on 16 vCPUs (AMD EPYC 9755, Intel Xeon, Intel Xeon 6975P-C).", "LAK residual resistivity in our DFT code, 3 runs (224 atoms): 33 to 35 s each on one H100."]}